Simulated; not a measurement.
{"subject": "Segregation of C in place of Si to the coincidence interface of B20 CoSi(001) with Ta-terminated WC-type TaN(0001)", "series": ["Guests in place of Si at the coincidence interface of B20 CoSi(001) with Ta-terminated WC-type TaN(0001), in which the guest changes", "C in place of Si at the interfaces of CoSi (B20), in which the other material or the faces that meet changes"], "method": "Plane-wave PAW r²SCAN, at a cutoff of 510 eV, with no spin–orbit coupling, zero-point energy or entropy. The periodic cell has 307 sites and one guest for every 1.54 nm² of the interface, 8.8 Å from its images. Its size is fixed, and its second interface, whose atoms are held, is 11.5 Å away across the CoSi. The learned potential PET-MAD proposed forms at the interface from 97 starts. r²SCAN relaxed 8 of those forms, mostly the likeliest to be lowest. The perfect crystal, in a cell of 128 sites, was searched likewise. Throughout, the perfect crystal included, the guest replaces one Si atom. It may prefer another sort of site, which isn't compared here. A guest beside a vacancy wasn't tried, and a large one may lie lower there. Nor was it tried on the sites of the TaN or inside that, where it may lie lower. Relaxations ran to 0.015 eV/Å, looser than the program's default, on 3 k-points with a Gaussian smearing of 0.25 eV. Each energy is a single point on 18 k-points, at a smearing of 0.15 eV, with a search for lower electronic states, extrapolated to no smearing. In those the program solves a few k-points and interpolates to the rest, which isn't its default, and the search's trials take a coarser mesh. The other cells' meshes are about as dense. The other methods are such single points on r²SCAN's lowest structures, scaled to their own volume of CoSi: PBEsol (480 eV, lengths × 1.0007) and RPBE (480 eV, lengths × 1.0174). Neighbours are an element's atoms up to 1.25 times as far as its nearest. A segregation energy is a form's energy less that of the guest's lowest form in the perfect crystal, so a negative one means that the interface binds it. Whether the guest would dissolve or precipitate isn't tested.", "known_errors": "In our tests on 6 cases at interfaces, twice the area moved the lowest segregation energy by 0.04 eV on average (8% of the mean size, and at most 0.11 eV), and the change in the work of separation by 0.07 eV on average (8% of the mean size, and at most 0.18 eV). Harder searches on other potentials found a form over 0.05 eV lower, in the bulk or at the interface, in none of 20 random cases, and on the faces in 4 of 20. None of those tests had a compound wire or SiO2. ", "lab_check": "Too few measurements could be compared to pass or fail our segregation energies at interfaces. Against the only one, a loosely measured enthalpy at Al's interface with Al₂O₃, r²SCAN bound the guest too weakly, by 57% of the measured size.", "clean_interface": {"method": "r²SCAN", "surface_cells_of_wire_and_partner": [8, 21], "angle_between_their_shortest_lattice_vectors_deg": 0.0, "wire_strain_percent": 0, "partner_principal_strains_percent": [-0.5, -1.5], "wire_thickness_A": 11.5, "partner_thickness_A": 10.9, "wire_atoms_in_a_full_layer": 32, "wire_atoms_added_at_the_interface": 0, "wires_outer_layers": [{"atoms": 32, "spacing_from_the_partners_first_layer_A": 2.45}], "pairs_across_the_interface": {"Co-N": {"shortest_A": 3.55}, "Co-Ta": {"shortest_A": 2.39, "within_3.55_A": {"pairs_per_nm2": 27.3, "mean_A": 2.94}}, "Si-N": {"shortest_A": 3.57}, "Si-Ta": {"shortest_A": 2.43, "within_3.37_A": {"pairs_per_nm2": 27.3, "mean_A": 2.88}}}, "work_of_separation_J_m2": 4.14, "work_of_parting_one_layer_within_the_wire_J_m2": 3.03, "doubts": ["Some of these results are doubtful; see the notes after them."], "found_by": "learned potentials' searches over translations and the number of the wire's formula units, with the lowest forms relaxed in r²SCAN. The orientation and termination were chosen, and the interface was kept sharp.", "notes_on_the_results": {"doubts": ["It has an electronic state 0.25 eV a cell below the one in which it was relaxed."]}}, "doubts": ["Some of these results are doubtful; see the notes after them."], "in_the_perfect_crystal": [{"form": "in place of Si", "r²SCAN": {"site_without_the_guest": {"neighbours": "7 Co at a mean 2.35 Å and 6 Si at a mean 2.71 Å", "Voronoi_volume_A3": 10.6}, "guest_to_neighbours_A": {"Co": [2.01, 2.01, 2.01, 2.07], "Si": [2.68, 2.68, 2.68, 2.84, 2.84, 2.84]}, "guest_Voronoi_volume_A3": 9.4, "largest_move_of_the_host_A": 0.43, "guest_Bader_charge_e": -0.76}}], "at_the_interface": [{"form": "in place of Si, 0.5 Å from the plane", "such_places_per_nm2": 0.65, "r²SCAN": {"site_without_the_guest": {"neighbours": "5 Co at a mean 2.30 Å, 3 Si at a mean 2.54 Å and 1 Ta at a mean 2.43 Å", "Voronoi_volume_A3": 11.6}, "guest_off_that_site_A": 1.36, "guest_to_neighbours_A": {"Si": [1.96], "Co": [2.01, 2.03], "Ta": [2.14, 2.21, 2.31]}, "guest_Voronoi_volume_A3": 10.1, "largest_move_of_the_host_A": 0.32, "guest_Bader_charge_e": -1.73, "segregation_energy_eV": -2.74}}, {"form": "off its site, 0.5 Å from the plane, with one Si site left empty 1.9 Å away", "such_places_per_nm2": 0.65, "r²SCAN": {"site_without_the_guest": {"neighbours": "6 Co at a mean 2.30 Å, 5 Si at a mean 2.62 Å and 1 Ta at a mean 2.94 Å", "Voronoi_volume_A3": 10.6}, "guest_off_that_site_A": 1.86, "guest_to_neighbours_A": {"Si": [1.85], "Co": [2.04, 2.19, 2.37], "Ta": [2.12, 2.29, 2.36]}, "guest_Voronoi_volume_A3": 10.0, "largest_move_of_the_host_A": 0.34, "guest_Bader_charge_e": -1.86, "segregation_energy_eV": -2.72}}, {"form": "off its site, 0.3 Å from the plane, with one Si site (the roomiest) left empty 1.9 Å away", "such_places_per_nm2": 0.65, "r²SCAN": {"site_without_the_guest": {"neighbours": "5 Co at a mean 2.39 Å, 4 Si at a mean 2.78 Å and 3 Ta at a mean 2.98 Å", "Voronoi_volume_A3": 12.7}, "guest_off_that_site_A": 1.85, "guest_to_neighbours_A": {"Co": [1.81, 1.87], "Ta": [2.08, 2.13, 2.44]}, "guest_Voronoi_volume_A3": 11.0, "largest_move_of_the_host_A": 0.17, "guest_Bader_charge_e": -1.35, "segregation_energy_eV": -2.1}}, {"form": "in place of Si, 0.4 Å from the plane", "such_places_per_nm2": 0.65, "r²SCAN": {"site_without_the_guest": {"neighbours": "5 Co at a mean 2.32 Å, 2 Ta at a mean 2.70 Å and 3 Si at a mean 2.62 Å", "Voronoi_volume_A3": 12.0}, "guest_off_that_site_A": 1.18, "guest_to_neighbours_A": {"Co": [1.8, 1.98], "Ta": [2.05, 2.18, 2.34]}, "guest_Voronoi_volume_A3": 10.7, "largest_move_of_the_host_A": 0.38, "guest_Bader_charge_e": -1.32, "segregation_energy_eV": -2.02}}, {"form": "off its site, 0.6 Å from the plane, with one Si site left empty 1.7 Å away", "such_places_per_nm2": 0.65, "r²SCAN": {"site_without_the_guest": {"neighbours": "6 Co at a mean 2.31 Å, 5 Si at a mean 2.65 Å and 1 Ta at a mean 2.88 Å", "Voronoi_volume_A3": 10.9}, "guest_off_that_site_A": 1.68, "guest_to_neighbours_A": {"Si": [1.93], "Co": [2.05, 2.08, 2.09], "Ta": [2.19, 2.29, 2.46]}, "guest_Voronoi_volume_A3": 9.7, "largest_move_of_the_host_A": 0.32, "guest_Bader_charge_e": -1.74, "segregation_energy_eV": -1.99}}, {"form": "in place of Si, 0.5 Å from the plane", "such_places_per_nm2": 0.65, "r²SCAN": {"site_without_the_guest": {"neighbours": "6 Co at a mean 2.39 Å, 5 Si at a mean 2.76 Å and 3 Ta at a mean 3.18 Å", "Voronoi_volume_A3": 12.0}, "guest_off_that_site_A": 1.28, "guest_to_neighbours_A": {"Si": [1.96], "Co": [2.1, 2.13, 2.35], "Ta": [2.23, 2.25, 2.35]}, "guest_Voronoi_volume_A3": 10.6, "largest_move_of_the_host_A": 0.27, "guest_Bader_charge_e": -1.71, "segregation_energy_eV": -1.88}}, {"form": "in place of Si, 3.4 Å from the plane (the tightest site)", "such_places_per_nm2": 0.65, "r²SCAN": {"site_without_the_guest": {"neighbours": "7 Co at a mean 2.33 Å and 6 Si at a mean 2.75 Å", "Voronoi_volume_A3": 10.4}, "guest_to_neighbours_A": {"Co": [1.95, 1.95, 1.99, 2.02], "Si": [2.65, 2.66, 2.68, 2.86, 2.88, 3.05]}, "guest_Voronoi_volume_A3": 9.2, "largest_move_of_the_host_A": 0.36, "guest_Bader_charge_e": -0.76, "segregation_energy_eV": -0.97}}], "lowest_form": {"segregation_energy_eV": {"r²SCAN": -2.74, "PBEsol": -2.42, "RPBE": -2.34}, "agreement": "The methods agree on the sign. In r²SCAN, PBEsol and RPBE the interface binds the guest. They span 0.40 eV, or 15% of the largest."}, "cohesion": {"method": "The cell is parted between its two materials by 13 Å of vacuum, with a dipole correction, and relaxed. The change in the work of separation is the guest's energy on the faces less that in its lowest form at the interface (Rice and Wang's measure), so a positive one strengthens it and a negative one embrittles it. This is ideal brittle parting, with no plasticity, and it matters only as far as the guest gathers there. r²SCAN relaxed 9 forms on the faces, all but one from the potential. The two materials stay joined at the cell's second interface.", "lab_check": "This sort missed its lab check, of the sign of a guest's effect on adhesion. With the guest in the lowest form that counted on either face, r²SCAN (in some cases r²SCAN+rVV10) had the right sign in 12 of 13 cases where it lowers a measured adhesion, and in 6 of 11 where it raises one (3 of 11 before we found values on oxides' faces unsound, and stopped counting them). With the guest kept on the wire's face those were 9 of 13 and 9 of 11. Most of the measurements are loose, and a bare face can be far more reactive than a real one.", "doubts": ["Some of these results are doubtful; see the notes after them."], "with_the_guest_on_the_face_of_the_wire": {"form": "in place of Si, 0.4 Å beneath the outermost plane of the face of CoSi, though open to the vacuum", "r²SCAN": {"site_without_the_guest": {"neighbours": "5 Co at a mean 2.35 Å and 3 Si at a mean 2.65 Å"}, "guest_off_that_site_A": 0.58, "guest_to_neighbours_A": {"Co": [1.85, 1.94, 1.98, 1.99], "Si": [2.37, 2.86, 2.96]}, "largest_move_of_the_host_A": 0.34, "guest_Bader_charge_e": -0.89, "change_in_work_function_eV": -0.01, "segregation_energy_eV": -1.46}, "change_in_work_of_separation_eV_per_guest": {"r²SCAN": 1.28, "PBEsol": 0.99, "RPBE": 0.94}, "at_this_coverage": {"r²SCAN": {"J_m2": 0.13, "percent_of_the_clean_work": 3.2}}, "agreement": "The methods agree on the sign. In r²SCAN, PBEsol and RPBE it raises the work of this parting, which isn't the easiest. They span 0.34 eV, or 27% of the largest."}, "with_the_guest_on_the_face_of_the_other_material": {"form": "1.2 Å beyond the outermost plane of the face of TaN, with one Si site left empty on the other face", "r²SCAN": {"site_without_the_guest": {"neighbours": "5 Co at a mean 2.36 Å and 3 Si at a mean 2.66 Å"}, "guest_to_neighbours_A": {"Ta": [2.05, 2.06, 2.06], "N": [2.72]}, "largest_move_of_the_host_A": 0.14, "guest_Bader_charge_e": -1.45, "change_in_work_function_eV": 0.02, "segregation_energy_eV": -2.28}, "change_in_work_of_separation_eV_per_guest": {"r²SCAN": 0.46, "PBEsol": 0.99, "RPBE": 0.31}, "at_this_coverage": {"r²SCAN": {"J_m2": 0.05, "percent_of_the_clean_work": 1.2}}, "agreement": "The methods agree on the sign. In r²SCAN, PBEsol and RPBE it raises the work of separation of the interface. They span 0.68 eV, or 69% of the largest."}, "notes_on_the_results": {"doubts": ["In r²SCAN and RPBE, on the faces, the cell without the guest is magnetic, which may be an artefact.", "The clean CoSi parts more easily within itself, so this isn't where the joint would break, and its own atoms may also gain by staying on the other face."]}}, "structure": {"about": "The lowest form at the interface, relaxed in r²SCAN, in Å, from the guest outwards. The interface is normal to z.", "cell": [[8.764, 0.0, 0.0], [-4.382, 17.529, 0.0], [-0.312, -1.051, 22.454]], "atoms": "C 0.00 0.00 0.00; Si 0.27 1.25 -1.48; Co 1.13 -0.80 -1.46; Co -1.75 0.89 -0.53; Ta -1.27 -0.95 1.44; Ta 0.20 1.65 1.46; Ta 1.61 -0.88 1.40; Co 2.32 1.29 -0.62; N 0.18 -0.08 2.93; Si 0.16 -2.92 -1.27; Si -1.09 3.17 -0.56; Si 3.24 -0.81 -0.68; Si -1.98 0.36 -2.79; Co -1.94 -2.79 -0.54; Co -1.09 -1.76 -2.77; Ta -2.73 1.67 1.55; Co 0.20 0.37 -3.67; Co -3.34 -0.87 -1.35; Co 2.24 -2.92 -0.56; Si 2.47 0.42 -2.82; Ta 0.17 -3.49 1.46; Co 1.10 3.43 -1.39; Co -1.12 2.51 -2.72; Ta 3.17 1.61 1.60; N -2.72 -0.06 2.97; N -1.27 2.44 3.04; Si 1.06 -1.76 -3.57; N -1.29 -2.63 2.98; N 1.66 2.43 3.03; N 1.64 -2.60 2.97; N 3.11 -0.10 2.96; Si -4.11 1.23 -0.79; Ta -4.14 -1.00 1.50; Si 1.09 2.61 -3.57; Co 3.32 -1.83 -2.69; Ta -1.28 -0.93 4.40; Si 3.23 3.36 -0.53; Ta 1.62 4.12 1.57; Ta 0.19 1.58 4.43; Ta -1.26 4.20 1.71; Ta -2.76 -3.54 1.57; Ta 1.64 -0.92 4.40; Co -3.28 3.40 -1.27; Ta 3.12 -3.46 1.63; Co 3.35 2.51 -2.66; Si -2.01 -3.87 -2.64; Si -1.11 -4.96 -0.52; Si -3.32 -1.77 -3.50; Si -1.12 -0.94 -4.98; Co 0.16 -3.98 -3.53; Si 2.43 -3.92 -2.68; Co 1.07 -5.13 -1.31; Ta -2.74 1.59 4.45; Si -3.32 2.57 -3.50; Co -2.00 1.29 -4.93; Si 4.57 -2.98 -0.79; Co -4.19 0.36 -3.66; Si 0.23 5.51 -1.01; Ta 0.18 -3.43 4.44; Co 2.41 1.30 -4.93; Ta 3.11 1.58 4.45; N -4.18 2.47 3.03; Si -1.97 4.72 -2.64; Co -1.96 5.43 -0.38; N 0.21 4.95 3.10; N 0.18 -0.09 5.87; Co 0.18 4.71 -3.52; Si 0.26 1.24 -5.80; N 0.17 -5.11 3.08; Si 2.46 4.76 -2.64; Co 1.15 -0.89 -5.84; Si 3.28 -0.95 -4.97; Si 3.18 -5.12 -0.48; Co -2.00 -3.08 -4.85; N 4.58 -2.61 3.04; Co 2.42 5.59 -0.40; Si -1.12 3.43 -4.93; Ta -4.16 4.21 1.53; Ta -4.20 -0.92 4.42; Co 2.40 -3.08 -4.84; Ta -1.28 4.09 4.52; Ta -2.74 -3.44 4.48; Ta 1.65 4.08 4.50; Ta 1.64 -5.91 1.60; Ta -1.31 -6.00 1.75; Ta 3.10 -3.43 4.48; N -2.75 4.97 3.09; N -2.74 -0.10 5.88; Si 0.26 -3.14 -5.69; N -1.28 2.41 5.91; N -1.29 -2.59 5.90; N 1.64 2.41 5.91; N -2.75 -5.15 3.13; N 1.63 -2.59 5.90; N 3.09 -0.09 5.88; Co -1.09 -6.13 -2.53; N 3.10 -5.13 3.08; Co -3.25 -0.89 -5.84; Ta 0.19 6.60 1.57; Si 3.29 3.43 -4.91; Co 1.14 3.49 -5.79; Co 4.56 -3.99 -3.53; Si -4.13 5.64 -0.95; Si 1.06 -6.13 -3.38; Co -4.18 4.71 -3.51; Si -4.11 1.25 -5.79; Si -1.14 -5.32 -4.78; Ta -4.20 4.09 4.49; Co -1.03 -1.84 -7.08; Co -1.07 6.87 -2.52; Ta -2.74 6.70 1.63; Co 3.32 -6.19 -2.51; Si 0.23 -7.38 -1.07; Si -1.92 0.42 -7.22; Ta 0.17 1.57 7.34; Ta -1.29 -0.92 7.34; Co -3.25 3.50 -5.80; Co -1.93 -7.30 -0.35; Ta 1.63 -0.92 7.33; Co 5.43 -5.15 -1.17; Ta -1.28 -5.94 4.56; Co -1.04 2.58 -7.09; Si 2.47 0.42 -7.20; Ta 1.63 -5.93 4.52; N -4.20 2.41 5.91; Co -1.99 5.65 -4.76; Ta 4.57 -6.01 1.58; N 0.18 4.92 5.97; Co 2.34 -7.39 -0.37; Co 2.39 5.67 -4.75; Si 1.07 6.96 -3.34; Co 1.14 -5.27 -5.64; Si -1.15 7.74 -0.44; N 0.17 -5.10 5.96; Si 3.26 -5.34 -4.78; N 4.56 -2.60 5.91; Si 0.26 5.61 -5.64; Si 4.63 -3.14 -5.70; Ta -2.75 1.57 7.35; Ta 0.18 6.59 4.55; Co 0.23 0.34 -8.04; Co 1.08 7.89 -1.17; Co 3.34 -1.84 -7.10; N -5.66 4.92 3.08; Ta 0.17 -3.42 7.35; Ta 3.09 1.57 7.37; N -1.28 7.42 3.13; N -2.74 4.92 5.96; N 1.65 7.41 3.16; Si 1.12 -1.82 -7.95; Co 3.36 2.58 -7.10; Si -1.94 -3.98 -7.04; N -2.75 -5.10 5.97; N 1.63 -7.59 3.10; N -1.29 -7.65 3.13; Si -3.31 6.96 -3.35; N 3.09 -5.10 5.96; Si 1.10 2.64 -7.96; Ta -2.74 6.60 4.54; Ta -4.22 -0.93 7.32; Si 2.47 -4.00 -7.10; Ta -1.28 4.07 7.40; Ta 0.19 -8.41 1.56; Ta -2.75 -3.43 7.38; Ta 1.64 4.08 7.41; Co -3.28 7.90 -1.20; Ta 3.09 -3.42 7.38; Ta 4.56 -5.94 4.53; N 0.17 -0.10 8.77; Si -3.30 -1.78 -7.95; Si 4.59 -7.48 -0.85; Si -1.92 4.83 -7.15; Si 5.44 -6.13 -3.32; Co 0.26 -4.04 -7.86; Ta -5.67 6.61 1.75; Si 2.46 4.82 -7.06; Si -1.97 -8.32 -2.53; Si -4.10 5.62 -5.63; Si -3.25 2.67 -7.97; Co -2.00 -7.47 -4.66; Co 0.18 -8.40 -3.39; Si 2.44 -8.35 -2.54; Co -4.16 0.38 -8.07; N -4.20 7.45 3.13; Ta 3.12 -8.41 1.73; Co -5.44 6.91 -2.49; Co 2.39 -7.48 -4.67; N -2.76 -0.11 8.75; N -1.31 2.38 8.77; Si -1.11 7.79 -4.74; N -1.32 -2.58 8.78; N 3.08 -0.07 8.77; N 1.64 2.42 8.83; N 1.63 -2.55 8.80; Co 0.19 4.78 -7.98; Co -1.04 -6.21 -6.85; Si 0.26 -7.52 -5.52; Ta -4.21 4.07 7.37; N 4.58 -7.62 3.15; Co 5.50 -5.27 -5.64; Ta 0.18 -8.43 4.55; N -5.67 4.91 5.97; Ta -1.29 -5.93 7.45; N -1.28 7.42 6.00; Ta 1.63 -5.92 7.42; Si -1.05 -1.01 -9.56; Co -1.91 1.38 -9.38; Si -5.52 7.93 -0.44; N 1.64 7.42 6.02; Co 1.12 7.84 -5.60; Co 2.45 1.38 -9.34; N -1.29 -7.61 6.02; N 1.63 -7.60 6.00; Ta -5.66 6.59 4.58; Co -1.05 6.94 -6.90; Co 3.33 -6.23 -6.88; Co -1.94 -3.11 -9.20; Ta 0.18 6.58 7.44; Si 1.14 -6.19 -7.74; Co 4.57 -4.06 -7.95; N -4.22 2.36 8.80; Ta 3.10 -8.44 4.57; N 0.18 4.88 8.85; Co 2.46 -3.14 -9.32; Co 4.57 -8.41 -3.40; Co -4.15 4.83 -7.94; Co -3.24 7.86 -5.60; Si 0.32 1.23 -10.11; Si 3.31 -0.90 -9.60; N 0.16 -5.08 8.84; N 4.55 -2.61 8.81; Ta -2.75 6.58 7.43; Co 1.14 -1.06 -10.19; Ta 0.14 1.59 10.19; Si -1.06 3.54 -9.69; N -2.74 4.87 8.79; Ta 1.62 -0.83 10.27; Si 4.63 -7.54 -5.53; N -4.21 7.43 6.01; Ta -1.31 -0.94 10.33; Si 1.06 7.02 -7.77; Ta 6.00 -8.50 1.65; Ta 4.55 -5.93 7.43; Si 0.24 -3.34 -10.03; N -2.76 -5.09 8.85; Si 3.31 3.59 -9.41; N 3.08 -5.05 8.84; Si -5.49 7.80 -4.73; Si -1.07 -5.35 -9.16; Ta 0.15 -3.33 10.17; N 4.56 -7.61 6.01; Co -3.25 -0.93 -10.18; Ta -2.74 1.50 10.28; Co 1.20 3.63 -10.14; Ta 3.08 1.59 10.36; Si -1.94 -8.35 -6.86; Si -4.08 1.42 -10.10; Si -3.23 7.04 -7.81; Ta -4.21 -0.92 10.14; Co 2.43 5.79 -9.11; Ta -1.30 3.99 10.34; Si 2.47 -8.36 -6.97; Co -5.42 6.95 -6.90; Ta -2.72 -3.43 10.32; Co -1.93 5.84 -9.37; Ta 1.64 4.10 10.34; Si 5.42 -6.15 -7.72; Ta 0.18 -8.44 7.46; Ta 3.06 -3.33 10.36; Co -3.31 3.70 -10.16; Ta 6.02 -8.45 4.58; Co 0.23 -8.38 -7.70; Co 1.05 -5.48 -9.95; Ta -5.67 6.58 7.47; Si 4.72 -3.19 -10.06; N -5.67 4.90 8.86; Si 0.34 5.88 -10.02; Si 3.32 -5.34 -9.78; N -1.30 7.42 8.86; Ta 3.09 -8.44 7.46; Ta -4.17 4.02 10.18; N 1.64 7.41 8.94; N 1.65 -7.56 8.87; Co -2.02 -7.44 -8.91; N -1.29 -7.59 8.93; Ta 1.63 -5.86 10.32; Co 0.18 9.10 -7.80; Co 2.49 -7.43 -9.16; Ta -1.28 -5.91 10.44; Ta 0.15 6.55 10.30; Si 0.00 -7.45 -9.76; N -4.21 7.38 8.91; Si -4.21 5.96 -9.98; Ta -2.74 6.49 10.33; N 4.55 -7.62 8.93; Co 5.65 -5.32 -9.97; Ta 4.52 -5.90 10.27; Si -1.05 8.01 -9.78; Ta 6.02 -8.44 7.50; Co 1.31 8.03 -9.93; Si 4.72 -7.42 -9.87; Si -5.45 7.91 -9.10; Co -3.35 8.12 -9.96; Ta 0.20 -8.43 10.30; Ta -5.65 6.54 10.46; Ta 3.05 -8.49 10.37; Ta 6.05 -8.44 10.50"}, "notes_on_the_results": {"doubts": ["r²SCAN gives CoSi moments here that are probably that functional's error, and which have moved its values at such interfaces by up to about 30%. So the other methods are the better guide.", "In r²SCAN, at the interface, the final single point has forces of up to 0.27 eV/Å, so the form may lie somewhat lower.", "In r²SCAN, at the interface, the cell without the guest is magnetic, which may be an artefact."]}, "run_times": ["relaxations with the learned potential PET-MAD, which propose the guest's sites, 3 runs (128 to 307 atoms): 89 to 1,466 s each on 16 vCPUs (AMD EPYC, Intel Xeon).", "r²SCAN relaxation, 3 runs (128 atoms): 131 to 306 s each on 8 vCPUs (AMD EPYC).", "r²SCAN single point, with a search for lower electronic states, in the DFT code, 3 runs (128 to 307 atoms): 32 to 782 s each on one H200.", "r²SCAN single point, with a search for lower electronic states, in the DFT code (128 atoms): 814 s on 16 vCPUs (Intel Xeon).", "PBEsol stresses of the perfect crystal, for its lattice, in the DFT code (8 atoms): 11 s on 16 vCPUs (AMD EPYC).", "PBEsol single point, with a search for lower electronic states, in the DFT code (128 atoms): 221 s on 16 vCPUs (AMD EPYC).", "PBEsol single point, with a search for lower electronic states, in the DFT code, 3 runs (128 to 307 atoms): 21 to 96 s each on one H200.", "RPBE stresses of the perfect crystal, for its lattice, in the DFT code (8 atoms): 11 s on 16 vCPUs (AMD EPYC).", "RPBE single point, with a search for lower electronic states, in the DFT code (128 atoms): 234 s on 16 vCPUs (AMD EPYC).", "RPBE single point, with a search for lower electronic states, in the DFT code, 5 runs (128 to 307 atoms): 24 to 126 s each on one H100.", "r²SCAN relaxation, 2 runs (307 atoms): 26 to 288 s each on one H200.", "r²SCAN relaxation, 8 runs (307 atoms): 698 to 4,022 s each on 16 vCPUs (AMD EPYC, Intel Xeon).", "r²SCAN relaxation, 15 runs (307 atoms): 39 to 470 s each on one H100.", "r²SCAN single point, with a search for lower electronic states, in the DFT code, 10 runs (307 atoms): 199 to 785 s each on one H100.", "PBEsol single point, with a search for lower electronic states, in the DFT code, 4 runs (307 atoms): 46 to 145 s each on one H100.", "RPBE single point, with a search for lower electronic states, in the DFT code, 2 runs (307 atoms): 68 to 130 s each on one H200."]}